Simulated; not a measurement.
{"formula": "LaNpO5", "space_group": "C2/c", "property": "band gap", "method": {"name": "HSE06, without phonons or spin–orbit coupling, but for the values that name the coupling", "program": "dft", "known_error": "In our three tests on gaps that end in an empty f level, HSE06 without spin–orbit coupling lay 0 to 1.1 eV above the measured optical gap."}, "notes": ["HSE06's band edges were sought on its k-mesh, at points where the ground state's bands lie at or near their edges, and where its own levels pointed to a narrower gap. So a place that symmetry doesn't fix is usually taken from those bands, and is only rough.", "The change that spin–orbit coupling makes to the gap is from HSE06 made self-consistent with it.", "Coordinates of k are in the reciprocal axes of the conventional cell."], "values": {"band_gap_eV": 3.06, "gap_type": "indirect, but nearly direct", "valence_top_at": "near k = (0.54, 0, 0.01)", "conduction_bottom_at": "zone-boundary point k = (1, 0, 0)", "least_direct_gap_eV": 3.07, "least_direct_gap_at": "zone-boundary point k = (1, 0, 0)", "band_gap_with_spin_orbit_eV": 2.62, "gap_type_with_spin_orbit": "direct, or nearly so", "least_direct_gap_with_spin_orbit_eV": 2.62}, "structure": {"cell": {"a": 9.521, "b": 6.738, "c": 8.246, "beta": 115.68}, "sites": [["La", "4e", 0, 0.4559, 0.25], ["Np", "4a", 0, 0, 0], ["O", "4e", 0, 0.0969, 0.25], ["O", "8f", 0.0049, 0.2932, 0.9678], ["O", "8f", 0.2185, 0.0082, 0.6112]], "relaxed_in": "r²SCAN", "starting_structure": "a guess, made by putting other elements into another crystal's structure, and relaxing or resizing it with learned potentials"}, "ground_state": {"method": "r²SCAN", "program": "dft", "energy_above_hull_meV_per_atom": 9, "band_gap_eV": 1.41, "band_gap_with_spin_orbit_eV": 1.04, "magnetic_order": "none"}, "run_times": {"this_property": ["HSE06 single point with band energies, 2 runs (14 atoms): 61 s (18 k-points, bands at 2 k-points) and 4.3 min (64 k-points, bands at 6 k-points) on 16 vCPUs (Intel Xeon).", "HSE06+SOC single point with band energies (14 atoms, 18 k-points, bands at 2 k-points): 5.0 min on 16 vCPUs (Intel Xeon).", "Together these used 2.8 vCPU-hours."]}}